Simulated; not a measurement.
{"formula": "GeNb2O6", "space_group": "R3m", "property": "lattice thermal conductivity", "of": {"temperature_K": 300}, "method": {"name": "the phonons' Boltzmann equation with three-phonon, four-phonon and isotope scattering, and wave-like tunnelling between branches, on forces from r²SCAN", "program": "The DFT code, phono3py 4.13 and FourPhonon 1.3, with our own scripts for the force constants", "known_error": "In our test of r²SCAN near 300 K on 7 crystals with such strongly damped phonons, it was typically a factor of 1.4 from the measured value, and mostly too low."}, "notes": ["The crystal is taken as perfectly ordered, and any mixing of its elements on one kind of site, as in a solid solution, would usually lower the conductivity, and greatly if their masses differ widely.", "The conductivity is a mean over directions, for the perfect lattice as it is at 0 K, whether or not that survives to this temperature.", "The force constants were fitted to the forces in 52 randomly displaced supercells, with Born charges found by perturbation theory with r²SCAN.", "The strongest bonds set the cubic forces' share, which says little of a loosely held atom.", "The carriers' medians are weighted by the heat that each mode carries, and that of the free path needn't be the product of the other two. These medians follow whichever modes still carry the heat, so more scattering can raise them.", "Branches are counted from the lowest at each wavevector.", "The phonons' mesh has 225 wavevectors, and a listed mode's share of the heat is that of all its equivalent wavevectors together. The modes nearest Γ also stand for the longer waves that the mesh misses, so their shares, and those of the lowest frequencies, depend on the mesh.", "Tunnelling between branches is in the conductivity, and is left out of the shares of the heat and of the medians.", "An element's sites are numbered in the order in which the structure lists them.", "Wavevectors q are in the reciprocal axes of the conventional cell.", "The remaining notes are on the crystal's structure and ground state.", "The gap in r²SCAN is typically 20 to 30% too narrow, by our tests."], "caution": "Some of these results are doubtful; see the notes after them.", "structure": {"cell": {"a": 10.513, "c": 11.497}, "sites": [["Ge", "3a", 0, 0, 0], ["Ge", "3a", 0, 0, 0.2375], ["Ge", "3a", 0, 0, 0.5761], ["Nb", "18c", 0.0156, 0.3389, 0.1217], ["O", "9b", 0.0839, 0.9161, 0.1143], ["O", "9b", 0.155, 0.845, 0.7712], ["O", "9b", 0.1826, 0.8174, 0.4978], ["O", "9b", 0.2366, 0.7634, 0.1602], ["O", "18c", 0.0503, 0.3803, 0.9675]], "relaxed_in": "r²SCAN", "starting_structure": "a guess, made by putting other elements into another crystal's structure, and relaxing or resizing it with learned potentials"}, "values": {"conductivity_W_per_m_K": 2.0, "conductivity_by_axis_W_per_m_K": {"a": 2.1, "b": 2.1, "c": 1.9}, "isotopically_pure_conductivity_W_per_m_K": 2.1, "conductivity_in_100_nm_grains_W_per_m_K": 1.6, "frequency_below_which_heat_is_carried_in_100_nm_grains_cm-1": {"50%": 60, "90%": 221}, "percent_of_heat_by_the_lowest_three_branches_in_100_nm_grains": 66, "lattice_thermal_diffusivity_mm2_per_s": 0.86, "isochoric_heat_capacity_MJ_per_m3_K": 2.37, "heat_carriers": {"median_free_path_nm": 21, "median_speed_km_per_s": 2.8, "median_lifetime_ps": 4.8, "percent_of_heat_capacity_that_carries_half_the_heat": 0.34}, "frequency_below_which_heat_is_carried_cm-1": {"50%": 44, "90%": 158}, "percent_of_heat_by_frequency_cm-1": {"0 to 50": 57, "50 to 100": 27, "100 to 150": 5, "150 to 200": 3, "200 to 250": 2, "250 to 300": 1, "300 to 350": 1, "over 350": 5}, "percent_of_heat_by_branch": {"1": 37, "2": 22, "3": 16, "4": 0, "5": 1, "6": 2, "7 to 81": 21}, "modes_that_carry_the_most_heat": [{"branch": 1, "at": "q = (1/5, 0, 0)", "equivalent_wavevectors": 6, "frequency_cm-1": 21, "speed_km_per_s": 2.8, "lifetime_ps": 84, "percent_of_heat": 21.1}, {"branch": 3, "at": "q = (1/5, 0, 0)", "equivalent_wavevectors": 6, "frequency_cm-1": 43, "speed_km_per_s": 5.6, "lifetime_ps": 7.1, "percent_of_heat": 7.2}, {"branch": 2, "at": "q = (1/5, 0, 0)", "equivalent_wavevectors": 6, "frequency_cm-1": 22, "speed_km_per_s": 2.8, "lifetime_ps": 16, "percent_of_heat": 4.1}, {"branch": 3, "at": "q = (0, 1/5, 1/3)", "equivalent_wavevectors": 6, "frequency_cm-1": 60, "speed_km_per_s": 4.8, "lifetime_ps": 4.5, "percent_of_heat": 3.8}, {"branch": 2, "at": "q = (0, 1/5, 1/3)", "equivalent_wavevectors": 6, "frequency_cm-1": 47, "speed_km_per_s": 4.3, "lifetime_ps": 4.8, "percent_of_heat": 3.4}, {"branch": 1, "at": "q = (1/5, 1/5, 0)", "equivalent_wavevectors": 6, "frequency_cm-1": 35, "speed_km_per_s": 2.5, "lifetime_ps": 18, "percent_of_heat": 3.3}, {"branch": 2, "at": "q = (1/5, 1/5, 1/3)", "equivalent_wavevectors": 12, "frequency_cm-1": 61, "speed_km_per_s": 3.9, "lifetime_ps": 3.6, "percent_of_heat": 3.0}, {"branch": 3, "at": "q = (1/5, 0, 1/3)", "equivalent_wavevectors": 6, "frequency_cm-1": 60, "speed_km_per_s": 4.7, "lifetime_ps": 3.2, "percent_of_heat": 2.6}], "heat_capacity_weighted_anharmonic_linewidth_percent_of_frequency": 5.8, "cubic_forces_at_classical_thermal_displacements_percent_of_harmonic": 15, "four_phonon_percent_of_heat_carrying_phonons_scattering": 11, "tunnelling_percent_of_conductivity": 32}, "ground_state": {"method": "r²SCAN", "program": "dft", "energy_above_hull_meV_per_atom": 75, "magnetic_order": "none"}, "notes_on_the_results": {"notes": ["The conductivity would be 9% higher without four-phonon scattering, and unchanged in the relaxation-time approximation.", "Our own correction for the longest sound waves, which phono3py's mesh samples poorly, gives 14% of the conductivity.", "The grains' walls are taken to scatter every phonon. The conductivity in grains includes 0.65 W/(m K) of tunnelling, which was calculated again with the walls' scattering added to the modes' widths.", "Tunnelling isn't calculated again for the mean values without four-phonon scattering and with one isotope of each element, but is held at 0.65 W/(m K).", "By the fitted force constants, the lowest optical mode at Γ is 70 cm⁻¹, moving the atoms mostly perpendicular to c, with 96% of its kinetic energy on Ge (70% on Ge2 and 26% on Ge1); and the lowest mode of the waves that double the cell, at q = (1/2, 0, 1/2), is 51 cm⁻¹, moving the atoms mostly perpendicular to c, with 56% of its kinetic energy on Nb, 22% on Ge (17% on Ge2) and 21% on O. A mode can be low because its atoms are heavy, so these shares needn't show which atom is held most loosely.", "At 300 K its phonons are strongly damped. Heat then also shifts their frequencies, which is left out, and can change the value by a third or more.", "A separate calculation of its harmonic spectrum, by frozen waves, found no imaginary mode at its own wavevectors.", "The remaining notes are on the crystal's structure and ground state.", "Another structure of this formula, one built by analogy with a form of SnNb₂O₆, in space group Cc, lies 57 meV per atom below the crystal."]}, "run_times": {"this_property": ["Drawing of randomly displaced supercells: 3 s on 4 vCPUs (Intel Xeon).", "r²SCAN single point, 56 runs: from 9 s (81 atoms, 4 k-points) to 77 s (135 atoms, 2×2×2 k-mesh) on 16 vCPUs, summing to 17 min.", "r²SCAN DFPT permittivity and Born charges with their ground state (27 atoms, 54 k-points, further k-points of its own for the field's response): 43 s on 16 vCPUs (Intel Xeon).", "phono3py and FourPhonon, phonon Boltzmann transport with three-phonon scattering and randomly sampled four-phonon processes, after a fit of force constants to given forces (27 atoms, 225 three-phonon q-points): 4.7 min on 16 vCPUs (Intel Xeon).", "Together these used 6.1 vCPU-hours."]}}